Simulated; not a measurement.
{"formula": "Rb2CrSe3", "space_group": "Cmcm", "property": "relaxed structure and formation energy", "method": {"name": "r²SCAN+rVV10", "program": "dft"}, "notes": ["A learned potential took the relaxation's first steps, and DFT finished it. No distortion of lower symmetry was looked for, except any that an order of spins or orbitals brings, so the crystal may be unstable against one.", "The hull is built from a list of measured and predicted phases of these elements, in the same method. Most of those were relaxed by a learned potential and then loosely by DFT, which in a few left the potential's cell as it was.", "In our tests the cohesive energies of 22 transition metals missed by 0.4 eV per atom on average, and a compound carries its elements' errors in proportion.", "The states at the Fermi level are averaged over about 0.1 eV.", "A label such as Se1 counts that element's sites, in the structure's order.", "The formation energy is relative to bcc Rb, antiferromagnetic bcc Cr and trigonal Se.", "Without a U, r²SCAN+rVV10 can turn an insulating sulfide or selenide with moments into a metal, as r²SCAN did GaV₄S₈ in our tests, though most such metals had no gap in HSE06 either.", "r²SCAN+rVV10 can give a metal moments that are too large, or that the real one lacks, and can choose the wrong order."], "values": {"formation_energy_eV_per_atom": -1.033, "energy_above_hull_meV_per_atom": 76, "cohesive_energy_eV_per_atom": 3.29, "band_gap_eV": 0.0, "states_at_fermi_level_per_eV_per_atom": 0.39, "unenhanced_sommerfeld_coefficient_mJ_per_K2_per_mol_of_atoms": 0.91, "density_g_per_cm3": 4.21, "volume_Å3_per_atom": 30.24, "magnetic_order": "ferromagnetic", "kind_of_order_is_decided_in_this_method": true, "net_moment_μB_per_formula_unit": 2.0, "dimensions_of_bonding": 3, "is_polar": false, "nearest_neighbours_Å": {"Cr–Se": 2.32, "Rb–Se": 3.4}, "neighbours": {"Rb": "7 Se at 3.40 to 3.78 Å and 1 Rb at 3.67 Å [1 more Se at 4.50 Å]", "Cr": "5 Se (1 at 2.32 and 4 at 2.45 Å) [CrSe₅ square pyramid]", "Se1": "1 Cr at 2.32 Å and 6 Rb (2 at 3.51 and 4 at 3.78 Å)", "Se2": "2 Cr at 2.45 Å (95° apart) and 4 Rb (2 at 3.40 and 2 at 3.45 Å)"}, "shortest_distances_of_other_pairs_Å": {"Cr–Cr": 3.6}, "lowest_mixture_of_other_formulas": [{"formula": "RbCrSe2", "space_group": "R-3m", "share_of_atoms": 0.667, "formation_energy_eV_per_atom": -1.104, "structure_is_by_analogy": true}, {"formula": "Rb2Se2", "space_group": "Pbam", "share_of_atoms": 0.333, "formation_energy_eV_per_atom": -1.117, "structure_is_by_analogy": true}], "energy_above_that_mixture_meV_per_atom": 76}, "structure": {"cell": {"a": 12.119, "b": 9.065, "c": 6.605}, "sites": [["Rb", "8g", 0.1514, 0.1659, 0.25], ["Cr", "4c", 0, 0.5791, 0.25], ["Se", "4c", 0, 0.8354, 0.25], ["Se", "8e", 0.3631, 0, 0]], "relaxed_in": "r²SCAN+rVV10", "before_relaxation": {"source": "a calculated one from the Alexandria database", "space_group": "Cmcm", "cell": {"a": 12.52, "b": 9.186, "c": 6.68}, "sites": [["Rb", "8g", 0.1544, 0.1659, 0.25], ["Cr", "4c", 0, 0.5833, 0.25], ["Se", "4c", 0, 0.8367, 0.25], ["Se", "8e", 0.3693, 0, 0]]}}, "notes_on_the_results": {"notes": ["Through its 5 Se, Cr shares edges with 2 Cr. That count leaves out Rb.", "Another structure of this formula, one from Alexandria in space group C2/c, lies 13 meV per atom below the crystal. That structure has a formation energy of −1.046 eV per atom and 30.6 Å³ per atom, and is listed with 12 atoms in its primitive cell. On its own mesh of k-points, that structure's gap is 0.2 eV in r²SCAN+rVV10 (a full calculation may find another magnetic order, and a gap that differs by about 1 eV)."], "on_the_method": {"known_error": "On compounds with a large volume per atom in our tests, it missed measured formation enthalpies by 0.06 eV per atom and volumes by 1.7% on average. Its competing phases and elements may have used any of our builds. Put on one zero, their energies agreed within 0.13 meV per atom in nine of ten, but about one magnetic run in fifty ended in another state."}}, "run_times": {"relaxation_and_ground_state": ["The learned potential PET-OMat, first guess at the structure, which DFT may not use (12 atoms): 7 s on 4 vCPUs (Intel Xeon).", "r²SCAN+rVV10 single point, 2 runs (12 atoms): 16 s (90 k-points, light settings) and 20 s (36 k-points, spin-polarised) on 4 vCPUs (Intel Xeon).", "r²SCAN+rVV10 single point, 13 runs (spin-polarised): from 5 s (12 atoms, 96 k-points, light settings) to 44 s (24 atoms, 128 k-points) on 16 vCPUs, summing to 3.7 min.", "r²SCAN+rVV10 relaxation (12 atoms, 96 k-points, spin-polarised, 6 steps): 20 s on 16 vCPUs (Intel Xeon).", "r²SCAN+rVV10 single point with band energies, 3 runs (12 atoms, 256 k-points, spin-polarised): from 23 s (bands at 18 k-points) to 46 s (bands at 118 k-points) on 16 vCPUs (Intel Xeon), summing to 1.7 min.", "Together these used 94 vCPU-minutes."]}}